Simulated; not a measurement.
{"step": "CH3C(CH)CH3* → CH3C(C)CH3* + H*", "face": "RuAl(110)", "about": "Part of a network of reactions for the thermal atomic layer deposition of RuAl on itself. The slab was cut from the crystal at rev-vdW-DF2's lattice (a = 2.993 Å), and is 6.3 Å thick, with its lowest 50% of atoms held and Al and Ru outermost. In rev-vdW-DF2 its surface energy is 42% above that of the lowest face that was tried, (100), at chemical potentials midway between those of the film's equilibria with its two neighbouring solids. In rev-vdW-DF2's tests of this slab with Cl, CO and an adatom, a finer k-mesh than the energies' moved an energy of adsorption by up to 0.007 eV (0.4%), a wider cell (where the site was the same) by 0.01 eV (0.6%), and more held layers by 0.05 eV (2.7%), where the percentages are of those energies' mean size. The clean slab has no moment in rev-vdW-DF2, but r²SCAN+rVV10 has a magnetic state that is 1 meV an atom lower, which isn't used.", "method": "Plane-wave PAW DFT in our DFT code. rev-vdW-DF2 made the structures and vibrations, from starts that learned potentials proposed, and r²SCAN+rVV10, optB88-vdW and RPBE are single points on those structures. optB88-vdW is close kin to rev-vdW-DF2, so their agreement shows little, and RPBE has no dispersion, so it binds large fragments too weakly. A star marks what is adsorbed. Each fragment is alone in its cell on a clean face, where a film that grows is crowded and rough. Energies are electronic, with no zero-point energy unless they say so. The slab is Al32Ru32, with its lowest 32 atoms held, in a cell of 1.01 nm² by 25 Å, with a dipole correction. Its k-mesh is 2×2 shifted for structures and 3×3 for energies, which are extrapolated from a Gaussian smearing of 0.2 eV. Each energy had a search for lower electronic states. rev-vdW-DF2's also tested for a magnet, and the other methods have spin only where it found one. Wavenumbers are with the slab held still, so by the reduced mass the stretch of a bond to one of its atoms is too low, by up to about half where that atom is much the lighter. Reactants and products are each at their lowest found, and apart, from runs that aren't among those timed here. Atoms count as bonded within 1.22 times the sum of their covalent radii plus 0.1 Å, and hollows of different stacking aren't told apart.", "search": "The learned potential PET-MAD began 18 scans and 40 guesses with the bonds half made, and refined the lowest, which it also tried at 24 other places. Another learned potential climbed from 32 copies of the lowest tops. DFT tried 2 of the lowest paths, and a lower one may exist. Moves between sites and conformers are taken to be faster than the step. One calculator jumped between all these structures, which is the likely cause of any warning on its trajectory's energy.", "known_errors": ["Against 15 barriers of small molecules on Ru, Rh, Ir and NiAl, derived from measurements (three are those of functionals that match molecular beams, one of them RPBE), the mean absolute error was 0.41 eV (46% of the mean size) in rev-vdW-DF2, 0.50 (55%) in r²SCAN+rVV10, 0.35 (39%) in optB88-vdW and 0.16 (18%) in RPBE. On average rev-vdW-DF2 put the 7 from the gas 0.56 eV (77%) too low, the 5 splittings on the surface 0.29 eV (31%) too low and the 3 recombinations 0.28 eV (22%) too high. In rev-vdW-DF2, 29 differences between them of over 0.2 eV (0.87 on average) were 58% off, and 86% had the right sign. So rev-vdW-DF2 missed our pass mark (0.2 eV and 25%, with differences under 50% off and 85% right in sign). RPBE met it. Trends between faces are barely tested. No measured case had a halogen, a precursor or a large ligand, or was on Mo or a silicide.", "A random 162 steps were searched again on PET-MAD alone, about three times as hard and from another seed. In rev-vdW-DF2 its top was over 0.1 eV lower (about 14% of a typical barrier) in 24, and that much higher in 11. Only 10 of the lower ones were converged saddles that lead to the products, and those were at most 0.5 eV lower.", "As a test of the program alone, VASP made r²SCAN+rVV10 single points on the same structures for 1099 steps of smaller fragments without spin. Its barriers differed from our DFT code's by a mean 0.004 eV (0.6% of their mean size), and by at most 0.03."], "outcome": "The top is a saddle that was converged on DFT's forces, with a negative curvature along its mode. DFT relaxations from its two sides gave the structures before and after it. Those could stop at 0.05 eV/Å, so either may be a shelf and no true minimum.", "top_above_the_reactants_eV": {"rev-vdW-DF2": 0.26, "r²SCAN+rVV10": 0.25, "optB88-vdW": 0.32, "RPBE": 0.27, "range": "0.07 eV, 25% of their mean size (0.07 eV without RPBE)"}, "reaction_energy_eV": {"rev-vdW-DF2": -0.5, "r²SCAN+rVV10": -0.63, "optB88-vdW": -0.44, "RPBE": -0.52, "range": "0.19 eV, 36% of their mean size (0.19 eV without RPBE)", "signs": "agree"}, "rates": {"about": "By transition-state theory, at kT/h over the highest in free energy of the top and the two sides, with no tunnelling, diffusion or count of equivalent paths. Where two fragments meet, a constant is per site, and is to be multiplied by both coverages. The adsorbate's atoms vibrate harmonically on a rigid slab, with imaginary modes and those under 50 cm⁻¹ raised to that, which understates the entropy of what is loosely bound.", "°C": [200, 300, 400], "forward": {"rev-vdW-DF2_zero_point_change_to_the_top_eV": -0.14, "rev-vdW-DF2_prefactor_over_the_top_at_300_°C_per_s": "1.9e+13", "log10_rate_constant_per_s": {"rev-vdW-DF2": [11.8, 12.2, 12.4], "r²SCAN+rVV10": [12.0, 12.3, 12.5], "optB88-vdW": [11.2, 11.7, 12.0], "RPBE": [11.8, 12.1, 12.4], "range": [0.8, 0.6, 0.5], "range_without_RPBE": [0.8, 0.6, 0.5]}}, "backward": {"rev-vdW-DF2_zero_point_change_to_the_top_eV": -0.01, "rev-vdW-DF2_prefactor_over_the_top_at_300_°C_per_s": "2.3e+12", "log10_rate_constant_per_s": {"rev-vdW-DF2": [4.3, 5.8, 6.8], "r²SCAN+rVV10": [3.1, 4.7, 5.9], "optB88-vdW": [4.3, 5.7, 6.8], "RPBE": [4.0, 5.5, 6.6], "range": [1.2, 1.1, 0.9], "range_without_RPBE": [1.2, 1.1, 0.9]}}}, "in_rev-vdW-DF2": {"apart": {"CH3C(CH)CH3*": "C to 1 Al and 2 Ru; C to 1 Ru", "CH3C(C)CH3*": "C to 1 Al and 2 Ru; C to 1 Ru", "H*": "H to 2 Ru"}, "along_the_path": {"before": {"eV_against_the_top_on_the_structures_mesh": -0.01, "parting_C1–H2_Å": 1.25, "bonded": "C to 1 Al and 2 Ru; H to 1 Ru; C to 1 Ru"}, "top": {"eV_against_the_top_on_the_structures_mesh": 0.0, "parting_C1–H2_Å": 1.34, "bonded": "C to 1 Al and 2 Ru; H to 1 Ru; C to 1 Ru"}, "after": {"eV_against_the_top_on_the_structures_mesh": -0.78, "parting_C1–H2_Å": 2.95, "bonded": "C to 1 Al and 2 Ru; H to 2 Ru; C to 1 Ru"}}, "at_the_top": {"bonds_to_the_slab_Å": {"C1–Ru(s)": [1.98, 2.05], "C1–Al(s)": [2.26], "H2–Ru(s)": [1.73], "C3–Ru(s)": [2.31]}, "own_bonds_Å": {"C1–H2": 1.34, "C1–C3": 1.42, "C3–C4": 1.52, "C3–C8": 1.52}, "bader_charge_e": -0.7, "bader_charges_e": {"C1": -0.71, "C3": -0.04, "C4": 0.03, "C8": 0.03}, "work_function_eV": {"clean": 4.91, "with_it": 4.44}, "d_band_centre_of_the_bonded_atoms_when_clean_eV": -0.83, "largest_move_of_a_slab_atom_Å": 0.14, "wavenumbers_cm-1": "179i 67 92 176 193 214 251 285 367 403 422 472 660 841 929 953 1033 1039 1128 1326 1339 1370 1404 1419 1424 1443 1767 2886 2897 2944 2971 2988 3005", "structure_Å": "C1 0.00 0.00 1.40; H2 1.06 0.73 1.80; C3 -0.49 -0.93 2.34; C4 0.50 -1.68 3.21; H5 1.49 -1.77 2.74; H6 0.14 -2.69 3.44; H7 0.63 -1.15 4.17; C8 -1.82 -0.72 3.05; H9 -2.52 -0.12 2.45; H10 -2.30 -1.68 3.28; H11 -1.64 -0.19 4.00; Al(s) -1.47 0.99 -0.01; Ru(s) 1.19 0.87 0.08; Ru(s) -0.49 -1.51 0.10"}}, "run_times": ["a search for a fragment's poses with the learned potential PET-MAD (75 atoms): 387 s on 16 vCPUs (Intel Xeon).", "a search for a step's saddles with the learned potential PET-MAD (75 atoms): 1,129 s on 16 vCPUs (Intel Xeon).", "rev-vdW-DF2 search for a saddle and its ends in our DFT code, with the learned potential PET-MAD choosing the steps (75 atoms): 522 s on 16 vCPUs (AMD EPYC).", "rev-vdW-DF2 relaxation of a slab in our DFT code (64 atoms): 22 s on 16 vCPUs (AMD EPYC).", "rev-vdW-DF2 single point on a slab in our DFT code, with a search for lower electronic states, 3 runs (64 to 75 atoms): 15 to 615 s each on 16 vCPUs (AMD EPYC, Intel Xeon).", "r²SCAN+rVV10 single point on a slab in our DFT code, with a search for lower electronic states, 2 runs (64 to 75 atoms): 202 to 218 s each on 16 vCPUs (Intel Xeon).", "optB88-vdW single point on a slab in our DFT code, with a search for lower electronic states, 2 runs (64 to 75 atoms): 29 to 36 s each on 16 vCPUs (AMD EPYC).", "RPBE single point on a slab in our DFT code, with a search for lower electronic states, 2 runs (64 to 75 atoms): 24 to 35 s each on 16 vCPUs (AMD EPYC).", "searches for saddles and their ends with a learned potential, and not DFT (75 atoms): 16 s on one shared H100.", "rev-vdW-DF2 force constants of an adsorbate by finite differences in our DFT code, 2 runs (75 atoms): 467 to 609 s each on 16 vCPUs (AMD EPYC, Intel Xeon)."]}